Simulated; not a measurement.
{"material": "amorphous Si₀.₈La₀.₂O₁.₆₃N₀.₁₈ on GaN", "family": "amorphous insulators on GaN and silicon carbide", "design": {"channel": "GaN", "host": "Si", "guest": "La", "share": 0.2, "nitrogen": 0.1}, "what": "one periodic stack of amorphous Si₀.₈La₀.₂O₁.₆₃N₀.₁₈ and GaN(0001), with two interfaces", "formula": "Ga120La8H18N128O73Si32", "method": "Quenched from the melt with the learned potential PET-MAD, and partly relaxed in r²SCAN with the channel's inner planes held. The barriers use this stack's line-up, HSE06 edges for the channel, and dielectric-dependent PBE0 edges for the vibrating glass. The channel is two mirrored halves, whose backs are capped with hydrogen and face each other across a gap.", "check_against_measurements": {"summary": "Barriers for holes were compared with 18 photoemission values from three groups, mostly of simple oxides on GaN. A change of insulator within one group's values was 0.63 eV off, against 1.03 eV for predicting no change, but among the metal oxides alone it was hardly better than predicting no change. Barriers for electrons failed the same check (1.6 eV off, no better than no change), and oxynitrides, the interface's own dipole and the other properties are unchecked.", "properties": {"barrier for holes": {"bar": "missed, with an error in a change of 0.63 eV, where 0.5 was allowed and predicting no change gives 1.03", "least_change_taken_as_resolved": "0.65 eV"}}, "failed": {"barrier for electrons": "an error in a change of 1.63 eV, against a bar of 0.50 and 1.60 for predicting no change"}}, "known_limit": "Against 12 measured cases on GaN and SiC, ten of this method's conduction edges were within about 0.8 eV, as often high as low. MgO's was about 3 eV too low, and that of an oxide of Al and Ti 1.5 eV too high. So a change in the barrier for electrons between insulators was no better than predicting none.", "caveats": ["By our own rule, a cell is partly crystallised if its cations' strongest Bragg peak is over half a perfect crystal's. Glassy ones have 0.15 to 0.4 of it, and some lie between.", "The hybrid's gaps of these glasses can miss those of real films by about 2 eV either way. Silica's is 9.9 eV against a measured 8.9 (Afanas'ev and Stesmans, 2000), and MgO's barriers on GaN are 2.3 eV for holes and 0.1 for electrons, against a measured 1.2 and 2.8 (Supardan and colleagues, 2019)."], "against_photoemission": "This very pair wasn't compared. In the check's SiO₂ on GaN, the barrier for holes is within 0.1 eV of the median of 2 series of measurements (whose values span 1.2 eV). Nitrogen moves the valence edge, and this design may miss by another amount.", "quench_ps": 13.8, "partly_crystallised": false, "strongest_bragg_peak_of_the_cations": 0.271, "barriers_ev": {"electrons": 3.635, "holes": 0.701}, "r2scan_gap_at_one_k_point_ev": 0.383, "largest_force_left_ev_angstrom": 0.071, "structure_from_learned_potential": {"lattice_angstrom": [[9.567, 5.524, 0.0], [-9.567, 5.524, 0.0], [0.0, 0.0, 47.302]], "sites_fractional": [["Ga", 0.9989, 0.499, 0.5929], ["Ga", 0.1688, 0.8352, 0.5888], ["Ga", 0.9966, 0.9997, 0.5928], ["Ga", 0.1563, 0.3288, 0.5957], ["Ga", 0.3311, 0.6663, 0.5938], ["Ga", 0.3342, 0.1729, 0.5908], ["Ga", 0.5035, 0.4999, 0.5911], ["Ga", 0.6606, 0.8372, 0.5957], ["Ga", 0.4959, 0.9994, 0.5919], ["Ga", 0.6668, 0.3293, 0.5907], ["Ga", 0.8353, 0.6678, 0.5883], ["Ga", 0.8287, 0.1657, 0.5918], ["N", 0.1655, 0.6654, 0.579], ["N", 0.3337, 0.0051, 0.5785], ["N", 0.162, 0.167, 0.5804], ["N", 0.3313, 0.4955, 0.5821], ["N", 0.4958, 0.8323, 0.5797], ["N", 0.5035, 0.3379, 0.5775], ["N", 0.666, 0.6715, 0.5807], ["N", 0.8294, 0.9969, 0.5805], ["N", 0.6624, 0.1622, 0.5773], ["N", 0.833, 0.4993, 0.579], ["N", 1.0, 0.8358, 0.5778], ["N", 0.9961, 0.3319, 0.5789], ["Ga", 0.1665, 0.6656, 0.5378], ["Ga", 0.3346, 0.0014, 0.5374], ["Ga", 0.1655, 0.1671, 0.5385], ["Ga", 0.332, 0.4988, 0.539], ["Ga", 0.4996, 0.8333, 0.5384], ["Ga", 0.5009, 0.334, 0.537], ["Ga", 0.6659, 0.668, 0.538], ["Ga", 0.8324, 0.9993, 0.5386], ["Ga", 0.6662, 0.1658, 0.5371], ["Ga", 0.8337, 0.4989, 0.5375], ["Ga", 0.0005, 0.8347, 0.5369], ["Ga", 0.9996, 0.3329, 0.5381], ["N", 0.0, 0.5, 0.5247], ["N", 0.1667, 0.8333, 0.5247], ["N", 0.0, 0.0, 0.5247], ["N", 0.1667, 0.3333, 0.5247], ["N", 0.3333, 0.6667, 0.5247], ["N", 0.3333, 0.1667, 0.5247], ["N", 0.5, 0.5, 0.5247], ["N", 0.6667, 0.8333, 0.5247], ["N", 0.5, 0.0, 0.5247], ["N", 0.6667, 0.3333, 0.5247], ["N", 0.8333, 0.6667, 0.5247], ["N", 0.8333, 0.1667, 0.5247], ["Ga", 0.0, 0.5, 0.4833], ["Ga", 0.1667, 0.8333, 0.4833], ["Ga", 0.0, 0.0, 0.4833], ["Ga", 0.1667, 0.3333, 0.4833], ["Ga", 0.3333, 0.6667, 0.4833], ["Ga", 0.3333, 0.1667, 0.4833], ["Ga", 0.5, 0.5, 0.4833], ["Ga", 0.6667, 0.8333, 0.4833], ["Ga", 0.5, 0.0, 0.4833], ["Ga", 0.6667, 0.3333, 0.4833], ["Ga", 0.8333, 0.6667, 0.4833], ["Ga", 0.8333, 0.1667, 0.4833], ["N", 0.1667, 0.6667, 0.4698], ["N", 0.3333, 1.0, 0.4698], ["N", 0.1667, 0.1667, 0.4698], ["N", 0.3333, 0.5, 0.4698], ["N", 0.5, 0.8333, 0.4698], ["N", 0.5, 0.3333, 0.4698], ["N", 0.6667, 0.6667, 0.4698], ["N", 0.8333, 1.0, 0.4698], ["N", 0.6667, 0.1667, 0.4698], ["N", 0.8333, 0.5, 0.4698], ["N", 0.0, 0.8333, 0.4698], ["N", 1.0, 0.3333, 0.4698], ["Ga", 0.1667, 0.6667, 0.4284], ["Ga", 0.3333, 1.0, 0.4284], ["Ga", 0.1667, 0.1667, 0.4284], ["Ga", 0.3333, 0.5, 0.4284], ["Ga", 0.5, 0.8333, 0.4284], ["Ga", 0.5, 0.3333, 0.4284], ["Ga", 0.6667, 0.6667, 0.4284], ["Ga", 0.8333, 1.0, 0.4284], ["Ga", 0.6667, 0.1667, 0.4284], ["Ga", 0.8333, 0.5, 0.4284], ["Ga", 0.0, 0.8333, 0.4284], ["Ga", 1.0, 0.3333, 0.4284], ["N", 0.0, 0.5, 0.4149], ["N", 0.1667, 0.8333, 0.4149], ["N", 0.0, 0.0, 0.4149], ["N", 0.1667, 0.3333, 0.4149], ["N", 0.3333, 0.6667, 0.4149], ["N", 0.3333, 0.1667, 0.4149], ["N", 0.5, 0.5, 0.4149], ["N", 0.6667, 0.8333, 0.4149], ["N", 0.5, 0.0, 0.4149], ["N", 0.6667, 0.3333, 0.4149], ["N", 0.8333, 0.6667, 0.4149], ["N", 0.8333, 0.1667, 0.4149], ["Ga", 0.0, 0.5, 0.3735], ["Ga", 0.1667, 0.8333, 0.3735], ["Ga", 0.0, 0.0, 0.3735], ["Ga", 0.1667, 0.3333, 0.3735], ["Ga", 0.3333, 0.6667, 0.3735], ["Ga", 0.3333, 0.1667, 0.3735], ["Ga", 0.5, 0.5, 0.3735], ["Ga", 0.6667, 0.8333, 0.3735], ["Ga", 0.5, 0.0, 0.3735], ["Ga", 0.6667, 0.3333, 0.3735], ["Ga", 0.8333, 0.6667, 0.3735], ["Ga", 0.8333, 0.1667, 0.3735], ["N", 0.1667, 0.6667, 0.36], ["N", 0.3333, 1.0, 0.36], ["N", 0.1667, 0.1667, 0.36], ["N", 0.3333, 0.5, 0.36], ["N", 0.5, 0.8333, 0.36], ["N", 0.5, 0.3333, 0.36], ["N", 0.6667, 0.6667, 0.36], ["N", 0.8333, 1.0, 0.36], ["N", 0.6667, 0.1667, 0.36], ["N", 0.8333, 0.5, 0.36], ["N", 0.0, 0.8333, 0.36], ["N", 1.0, 0.3333, 0.36], ["H", 0.3333, 1.0, 0.3384], ["H", 0.1667, 0.1667, 0.3384], ["H", 0.3333, 0.5, 0.3384], ["H", 0.5, 0.8333, 0.3384], ["H", 0.6667, 0.6667, 0.3384], ["H", 0.6667, 0.1667, 0.3384], ["H", 0.8333, 0.5, 0.3384], ["H", 0.0, 0.8333, 0.3384], ["H", 1.0, 0.3333, 0.3384], ["Ga", 0.0077, 0.5049, 0.0011], ["Ga", 0.1667, 0.8333, 0.0002], ["Ga", 0.0012, 0.0006, 0.9999], ["Ga", 0.1683, 0.3363, 0.0023], ["Ga", 0.3404, 0.6685, 0.9972], ["Ga", 0.3406, 0.1745, 0.007], ["Ga", 0.501, 0.4979, 0.9987], ["Ga", 0.6724, 0.8353, 0.999], ["Ga", 0.5048, 0.001, 0.0058], ["Ga", 0.6801, 0.3364, 0.9966], ["Ga", 0.8351, 0.666, 0.9988], ["Ga", 0.839, 0.1684, 0.9966], ["N", 0.1789, 0.674, 0.0138], ["N", 0.3361, 0.0022, 0.0124], ["N", 0.1709, 0.1675, 0.0145], ["N", 0.3369, 0.5026, 0.0135], ["N", 0.5035, 0.8344, 0.0134], ["N", 0.5125, 0.334, 0.0136], ["N", 0.6687, 0.6656, 0.0126], ["N", 0.836, 0.0028, 0.0132], ["N", 0.672, 0.1678, 0.0122], ["N", 0.8366, 0.501, 0.0135], ["N", 0.0005, 0.8347, 0.0136], ["N", 0.9996, 0.3348, 0.0143], ["Ga", 0.1689, 0.6671, 0.0547], ["Ga", 0.3323, 0.9985, 0.0561], ["Ga", 0.1652, 0.1665, 0.056], ["Ga", 0.3342, 0.5011, 0.0546], ["Ga", 0.5001, 0.831, 0.0552], ["Ga", 0.5043, 0.3361, 0.0553], ["Ga", 0.6675, 0.6666, 0.0541], ["Ga", 0.8332, 0.0007, 0.0543], ["Ga", 0.6701, 0.1694, 0.0547], ["Ga", 0.8337, 0.5004, 0.0545], ["Ga", 0.9989, 0.833, 0.0547], ["Ga", 0.999, 0.3334, 0.055], ["N", 0.0, 0.5, 0.0684], ["N", 0.1667, 0.8333, 0.0684], ["N", 0.0, 0.0, 0.0684], ["N", 0.1667, 0.3333, 0.0684], ["N", 0.3333, 0.6667, 0.0684], ["N", 0.3333, 0.1667, 0.0684], ["N", 0.5, 0.5, 0.0684], ["N", 0.6667, 0.8333, 0.0684], ["N", 0.5, 0.0, 0.0684], ["N", 0.6667, 0.3333, 0.0684], ["N", 0.8333, 0.6667, 0.0684], ["N", 0.8333, 0.1667, 0.0684], ["Ga", 0.0, 0.5, 0.1098], ["Ga", 0.1667, 0.8333, 0.1098], ["Ga", 0.0, 0.0, 0.1098], ["Ga", 0.1667, 0.3333, 0.1098], ["Ga", 0.3333, 0.6667, 0.1098], ["Ga", 0.3333, 0.1667, 0.1098], ["Ga", 0.5, 0.5, 0.1098], ["Ga", 0.6667, 0.8333, 0.1098], ["Ga", 0.5, 0.0, 0.1098], ["Ga", 0.6667, 0.3333, 0.1098], ["Ga", 0.8333, 0.6667, 0.1098], ["Ga", 0.8333, 0.1667, 0.1098], ["N", 0.1667, 0.6667, 0.1233], ["N", 0.3333, 1.0, 0.1233], ["N", 0.1667, 0.1667, 0.1233], ["N", 0.3333, 0.5, 0.1233], ["N", 0.5, 0.8333, 0.1233], ["N", 0.5, 0.3333, 0.1233], ["N", 0.6667, 0.6667, 0.1233], ["N", 0.8333, 1.0, 0.1233], ["N", 0.6667, 0.1667, 0.1233], ["N", 0.8333, 0.5, 0.1233], ["N", 0.0, 0.8333, 0.1233], ["N", 1.0, 0.3333, 0.1233], ["Ga", 0.1667, 0.6667, 0.1647], ["Ga", 0.3333, 1.0, 0.1647], ["Ga", 0.1667, 0.1667, 0.1647], ["Ga", 0.3333, 0.5, 0.1647], ["Ga", 0.5, 0.8333, 0.1647], ["Ga", 0.5, 0.3333, 0.1647], ["Ga", 0.6667, 0.6667, 0.1647], ["Ga", 0.8333, 1.0, 0.1647], ["Ga", 0.6667, 0.1667, 0.1647], ["Ga", 0.8333, 0.5, 0.1647], ["Ga", 0.0, 0.8333, 0.1647], ["Ga", 1.0, 0.3333, 0.1647], ["N", 0.0, 0.5, 0.1782], ["N", 0.1667, 0.8333, 0.1782], ["N", 0.0, 0.0, 0.1782], ["N", 0.1667, 0.3333, 0.1782], ["N", 0.3333, 0.6667, 0.1782], ["N", 0.3333, 0.1667, 0.1782], ["N", 0.5, 0.5, 0.1782], ["N", 0.6667, 0.8333, 0.1782], ["N", 0.5, 0.0, 0.1782], ["N", 0.6667, 0.3333, 0.1782], ["N", 0.8333, 0.6667, 0.1782], ["N", 0.8333, 0.1667, 0.1782], ["Ga", 0.0, 0.5, 0.2196], ["Ga", 0.1667, 0.8333, 0.2196], ["Ga", 0.0, 0.0, 0.2196], ["Ga", 0.1667, 0.3333, 0.2196], ["Ga", 0.3333, 0.6667, 0.2196], ["Ga", 0.3333, 0.1667, 0.2196], ["Ga", 0.5, 0.5, 0.2196], ["Ga", 0.6667, 0.8333, 0.2196], ["Ga", 0.5, 0.0, 0.2196], ["Ga", 0.6667, 0.3333, 0.2196], ["Ga", 0.8333, 0.6667, 0.2196], ["Ga", 0.8333, 0.1667, 0.2196], ["N", 0.1667, 0.6667, 0.2332], ["N", 0.3333, 1.0, 0.2332], ["N", 0.1667, 0.1667, 0.2332], ["N", 0.3333, 0.5, 0.2332], ["N", 0.5, 0.8333, 0.2332], ["N", 0.5, 0.3333, 0.2332], ["N", 0.6667, 0.6667, 0.2332], ["N", 0.8333, 1.0, 0.2332], ["N", 0.6667, 0.1667, 0.2332], ["N", 0.8333, 0.5, 0.2332], ["N", 0.0, 0.8333, 0.2332], ["N", 1.0, 0.3333, 0.2332], ["H", 0.3333, 1.0, 0.2547], ["H", 0.1667, 0.1667, 0.2547], ["H", 0.3333, 0.5, 0.2547], ["H", 0.5, 0.8333, 0.2547], ["H", 0.6667, 0.6667, 0.2547], ["H", 0.6667, 0.1667, 0.2547], ["H", 0.8333, 0.5, 0.2547], ["H", 0.0, 0.8333, 0.2547], ["H", 1.0, 0.3333, 0.2547], ["O", 0.8685, 0.6871, 0.6291], ["O", 0.8043, 0.7774, 0.7695], ["O", 0.4863, 0.9975, 0.8765], ["O", 0.7867, 0.5749, 0.7371], ["O", 0.1376, 0.8328, 0.9616], ["O", 0.5421, 0.861, 0.8372], ["La", 0.32, 0.9766, 0.6702], ["O", 0.2664, 0.096, 0.8786], ["N", 0.8612, 0.1815, 0.9567], ["O", 0.0299, 0.5351, 0.8705], ["La", 0.7003, 0.3014, 0.86], ["O", 0.5337, 0.6395, 0.9204], ["Si", 0.1955, 0.5898, 0.8639], ["O", 0.5187, 0.9409, 0.7287], ["O", 0.37, 0.1515, 0.7224], ["Si", 0.3581, 0.2542, 0.6986], ["Si", 0.6117, 0.7786, 0.6656], ["O", 0.4944, 0.0148, 0.632], ["La", 0.2001, 0.0349, 0.923], ["Si", 0.2893, 0.4784, 0.7599], ["Si", 0.7271, 0.4095, 0.7458], ["O", 0.7473, 0.9426, 0.7464], ["O", 0.2079, 0.5091, 0.8361], ["O", 0.7798, 0.1426, 0.6292], ["O", 0.0028, 0.0558, 0.7679], ["O", 0.0955, 0.3059, 0.6331], ["O", 0.9852, 0.9626, 0.6321], ["O", 0.2059, 0.1499, 0.6857], ["O", 0.9597, 0.3796, 0.8117], ["Si", 0.7322, 0.5981, 0.6522], ["O", 0.7951, 0.4952, 0.8923], ["O", 0.1406, 0.3118, 0.9646], ["O", 0.3607, 0.2279, 0.6279], ["O", 0.93, 0.3952, 0.9192], ["O", 0.0125, 0.0352, 0.9618], ["O", 0.2736, 0.754, 0.8553], ["Si", 0.015, 0.6774, 0.9513], ["Si", 0.5301, 0.7585, 0.94], ["Si", 0.364, 0.2626, 0.8817], ["O", 0.0448, 0.8416, 0.6736], ["O", 0.7173, 0.332, 0.9581], ["O", 0.2808, 0.7686, 0.679], ["La", 0.279, 0.4454, 0.9247], ["O", 0.5279, 0.8816, 0.9216], ["Si", 0.0426, 0.3956, 0.651], ["O", 0.7687, 0.5128, 0.6726], ["O", 0.4193, 0.4925, 0.7772], ["O", 0.3118, 0.3529, 0.8643], ["Si", 0.8948, 0.481, 0.8024], ["Si", 0.4192, 0.8925, 0.8502], ["O", 0.5274, 0.8766, 0.7819], ["Si", 0.6746, 0.9728, 0.7204], ["Si", 0.4585, 0.5772, 0.7109], ["Si", 0.9495, 0.5269, 0.8999], ["O", 0.5306, 0.3382, 0.8741], ["N", 0.455, 0.6526, 0.6787], ["Si", 0.8392, 0.938, 0.773], ["N", 0.6402, 0.2923, 0.6296], ["La", 0.9754, 0.5853, 0.6977], ["O", 0.663, 0.8296, 0.9612], ["N", 0.6777, 0.1752, 0.9105], ["Si", 0.7695, 0.7108, 0.7376], ["Si", 0.4976, 0.1073, 0.8066], ["O", 0.2779, 0.7994, 0.7612], ["Si", 0.0147, 0.8373, 0.6405], ["Si", 0.5245, 0.0226, 0.9115], ["Si", 0.4193, 0.1897, 0.7559], ["Si", 0.6269, 0.948, 0.8095], ["Si", 0.7925, 0.2648, 0.9362], ["N", 0.774, 0.3554, 0.7174], ["O", 0.7757, 0.9586, 0.8023], ["O", 0.41, 0.4137, 0.7056], ["O", 0.0001, 0.4886, 0.6313], ["O", 0.0395, 0.5572, 0.9643], ["O", 0.8884, 0.8277, 0.7174], ["O", 0.5593, 0.3416, 0.7529], ["O", 0.1587, 0.8563, 0.6274], ["O", 0.8605, 0.6561, 0.9599], ["O", 0.6139, 0.6624, 0.7243], ["La", 0.9684, 0.0094, 0.6902], ["O", 0.4798, 0.4439, 0.9628], ["O", 0.9178, 0.3196, 0.6747], ["O", 0.5795, 0.4933, 0.6345], ["O", 0.4746, 0.2669, 0.675], ["O", 0.1851, 0.3138, 0.7476], ["O", 0.8035, 0.1278, 0.7125], ["O", 0.678, 0.9027, 0.6897], ["O", 0.2868, 0.1789, 0.7735], ["O", 0.2641, 0.5721, 0.8914], ["O", 0.3707, 0.2926, 0.9162], ["O", 0.1655, 0.5025, 0.673], ["Si", 0.7815, 0.2459, 0.6961], ["O", 0.5108, 0.2492, 0.8169], ["Si", 0.3073, 0.6489, 0.6652], ["Si", 0.5134, 0.3182, 0.6425], ["N", 0.1901, 0.5266, 0.7789], ["O", 0.3995, 0.0287, 0.9282], ["O", 0.7268, 0.7272, 0.6664], ["O", 0.6471, 0.106, 0.8125], ["O", 0.3815, 0.6733, 0.9591], ["Si", 0.1418, 0.6425, 0.7678], ["La", 0.6184, 0.4746, 0.9256], ["La", 0.409, 0.3944, 0.8211], ["O", 0.8024, 0.4049, 0.7742], ["O", 0.0296, 0.6319, 0.7917], ["O", 0.7986, 0.4798, 0.8271], ["O", 0.3867, 0.9715, 0.8245], ["N", 0.1566, 0.2863, 0.8044], ["N", 0.46, 0.0745, 0.7707], ["Si", 0.1217, 0.4177, 0.8084], ["O", 0.3425, 0.5779, 0.7312], ["O", 0.0729, 0.1875, 0.9174], ["Si", 0.6485, 0.1509, 0.6414], ["O", 0.03, 0.6767, 0.917], ["Si", 0.4395, 0.917, 0.7606], ["Si", 0.1499, 0.205, 0.7745], ["Si", 0.0093, 0.1726, 0.9483], ["O", 0.6434, 0.1461, 0.6758], ["O", 0.6194, 0.8285, 0.6337], ["O", 0.0689, 0.6036, 0.7373], ["O", 0.3213, 0.6635, 0.6316]]}, "structure_after_r2scan": {"lattice_angstrom": [[9.567, 5.524, 0.0], [-9.567, 5.524, 0.0], [0.0, 0.0, 47.302]], "sites_fractional": [["Ga", 0.9972, 0.4985, 0.5939], ["Ga", 0.1646, 0.8342, 0.5903], ["Ga", 0.9946, 0.0008, 0.5925], ["Ga", 0.1549, 0.3306, 0.5967], ["Ga", 0.3301, 0.6679, 0.5954], ["Ga", 0.3316, 0.1714, 0.5914], ["Ga", 0.5019, 0.5002, 0.592], ["Ga", 0.6602, 0.8369, 0.5965], ["Ga", 0.495, 0.9992, 0.5927], ["Ga", 0.6647, 0.3286, 0.5915], ["Ga", 0.8339, 0.6685, 0.5892], ["Ga", 0.8269, 0.1653, 0.5922], ["N", 0.1643, 0.6659, 0.5797], ["N", 0.3311, 0.0031, 0.5791], ["N", 0.1616, 0.1691, 0.5805], ["N", 0.3303, 0.4974, 0.5827], ["N", 0.4953, 0.8323, 0.5802], ["N", 0.5008, 0.3372, 0.5781], ["N", 0.6647, 0.6709, 0.5809], ["N", 0.8268, 0.997, 0.5802], ["N", 0.6607, 0.1625, 0.5774], ["N", 0.8314, 0.4998, 0.5794], ["N", 0.9978, 0.8355, 0.5777], ["N", 0.9946, 0.3319, 0.5792], ["Ga", 0.1665, 0.6659, 0.5385], ["Ga", 0.3341, 0.0009, 0.5379], ["Ga", 0.1656, 0.1677, 0.5388], ["Ga", 0.3318, 0.4991, 0.5395], ["Ga", 0.4996, 0.8333, 0.539], ["Ga", 0.5006, 0.334, 0.5375], ["Ga", 0.6658, 0.6681, 0.5384], ["Ga", 0.8317, 0.9992, 0.5388], ["Ga", 0.666, 0.1657, 0.5374], ["Ga", 0.8336, 0.4991, 0.538], ["Ga", 0.0003, 0.8344, 0.5372], ["Ga", 0.9994, 0.333, 0.5385], ["N", 0.0, 0.5, 0.5247], ["N", 0.1667, 0.8333, 0.5247], ["N", 0.0, 0.0, 0.5247], ["N", 0.1667, 0.3333, 0.5247], ["N", 0.3333, 0.6667, 0.5247], ["N", 0.3333, 0.1667, 0.5247], ["N", 0.5, 0.5, 0.5247], ["N", 0.6667, 0.8333, 0.5247], ["N", 0.5, 0.0, 0.5247], ["N", 0.6667, 0.3333, 0.5247], ["N", 0.8333, 0.6667, 0.5247], ["N", 0.8333, 0.1667, 0.5247], ["Ga", 0.0, 0.5, 0.4833], ["Ga", 0.1667, 0.8333, 0.4833], ["Ga", 0.0, 0.0, 0.4833], ["Ga", 0.1667, 0.3333, 0.4833], ["Ga", 0.3333, 0.6667, 0.4833], ["Ga", 0.3333, 0.1667, 0.4833], ["Ga", 0.5, 0.5, 0.4833], ["Ga", 0.6667, 0.8333, 0.4833], ["Ga", 0.5, 0.0, 0.4833], ["Ga", 0.6667, 0.3333, 0.4833], ["Ga", 0.8333, 0.6667, 0.4833], ["Ga", 0.8333, 0.1667, 0.4833], ["N", 0.1667, 0.6667, 0.4698], ["N", 0.3333, 1.0, 0.4698], ["N", 0.1667, 0.1667, 0.4698], ["N", 0.3333, 0.5, 0.4698], ["N", 0.5, 0.8333, 0.4698], ["N", 0.5, 0.3333, 0.4698], ["N", 0.6667, 0.6667, 0.4698], ["N", 0.8333, 1.0, 0.4698], ["N", 0.6667, 0.1667, 0.4698], ["N", 0.8333, 0.5, 0.4698], ["N", 0.0, 0.8333, 0.4698], ["N", 1.0, 0.3333, 0.4698], ["Ga", 0.1667, 0.6667, 0.4284], ["Ga", 0.3333, 1.0, 0.4284], ["Ga", 0.1667, 0.1667, 0.4284], ["Ga", 0.3333, 0.5, 0.4284], ["Ga", 0.5, 0.8333, 0.4284], ["Ga", 0.5, 0.3333, 0.4284], ["Ga", 0.6667, 0.6667, 0.4284], ["Ga", 0.8333, 1.0, 0.4284], ["Ga", 0.6667, 0.1667, 0.4284], ["Ga", 0.8333, 0.5, 0.4284], ["Ga", 0.0, 0.8333, 0.4284], ["Ga", 1.0, 0.3333, 0.4284], ["N", 0.0, 0.5, 0.4149], ["N", 0.1667, 0.8333, 0.4149], ["N", 0.0, 0.0, 0.4149], ["N", 0.1667, 0.3333, 0.4149], ["N", 0.3333, 0.6667, 0.4149], ["N", 0.3333, 0.1667, 0.4149], ["N", 0.5, 0.5, 0.4149], ["N", 0.6667, 0.8333, 0.4149], ["N", 0.5, 0.0, 0.4149], ["N", 0.6667, 0.3333, 0.4149], ["N", 0.8333, 0.6667, 0.4149], ["N", 0.8333, 0.1667, 0.4149], ["Ga", 0.0, 0.5, 0.3735], ["Ga", 0.1667, 0.8333, 0.3735], ["Ga", 0.0, 0.0, 0.3735], ["Ga", 0.1667, 0.3333, 0.3735], ["Ga", 0.3333, 0.6667, 0.3735], ["Ga", 0.3333, 0.1667, 0.3735], ["Ga", 0.5, 0.5, 0.3735], ["Ga", 0.6667, 0.8333, 0.3735], ["Ga", 0.5, 0.0, 0.3735], ["Ga", 0.6667, 0.3333, 0.3735], ["Ga", 0.8333, 0.6667, 0.3735], ["Ga", 0.8333, 0.1667, 0.3735], ["N", 0.1667, 0.6667, 0.36], ["N", 0.3333, 1.0, 0.36], ["N", 0.1667, 0.1667, 0.36], ["N", 0.3333, 0.5, 0.36], ["N", 0.5, 0.8333, 0.36], ["N", 0.5, 0.3333, 0.36], ["N", 0.6667, 0.6667, 0.36], ["N", 0.8333, 1.0, 0.36], ["N", 0.6667, 0.1667, 0.36], ["N", 0.8333, 0.5, 0.36], ["N", 0.0, 0.8333, 0.36], ["N", 1.0, 0.3333, 0.36], ["H", 0.3333, 1.0, 0.3384], ["H", 0.1667, 0.1667, 0.3384], ["H", 0.3333, 0.5, 0.3384], ["H", 0.5, 0.8333, 0.3384], ["H", 0.6667, 0.6667, 0.3384], ["H", 0.6667, 0.1667, 0.3384], ["H", 0.8333, 0.5, 0.3384], ["H", 0.0, 0.8333, 0.3384], ["H", 1.0, 0.3333, 0.3384], ["Ga", 0.0063, 0.5023, 0.0015], ["Ga", 0.1652, 0.831, 0.0001], ["Ga", 0.0012, 0.9992, 0.0001], ["Ga", 0.1675, 0.3347, 0.0015], ["Ga", 0.3397, 0.6659, 0.9972], ["Ga", 0.3421, 0.1774, 0.0052], ["Ga", 0.5006, 0.4956, 0.9988], ["Ga", 0.6712, 0.833, 0.9989], ["Ga", 0.5035, 0.9998, 0.0051], ["Ga", 0.6794, 0.3344, 0.9971], ["Ga", 0.834, 0.6639, 0.9991], ["Ga", 0.8381, 0.1664, 0.9967], ["N", 0.1784, 0.6725, 0.0138], ["N", 0.3349, 0.0021, 0.012], ["N", 0.1712, 0.1671, 0.0144], ["N", 0.3359, 0.5003, 0.0135], ["N", 0.5028, 0.8334, 0.0133], ["N", 0.5138, 0.3329, 0.0144], ["N", 0.6681, 0.6639, 0.0128], ["N", 0.8351, 0.0006, 0.0133], ["N", 0.6714, 0.1656, 0.0125], ["N", 0.8364, 0.4996, 0.014], ["N", 0.9998, 0.833, 0.0138], ["N", 0.9994, 0.333, 0.0143], ["Ga", 0.1689, 0.667, 0.0545], ["Ga", 0.3322, 0.9991, 0.0555], ["Ga", 0.1658, 0.1666, 0.0555], ["Ga", 0.3338, 0.5005, 0.0544], ["Ga", 0.5, 0.8311, 0.0548], ["Ga", 0.5039, 0.3354, 0.0552], ["Ga", 0.6672, 0.6661, 0.054], ["Ga", 0.833, 0.0004, 0.0541], ["Ga", 0.6698, 0.169, 0.0545], ["Ga", 0.8334, 0.5001, 0.0545], ["Ga", 0.9987, 0.8328, 0.0546], ["Ga", 0.9992, 0.3331, 0.0548], ["N", 0.0, 0.5, 0.0684], ["N", 0.1667, 0.8333, 0.0684], ["N", 0.0, 0.0, 0.0684], ["N", 0.1667, 0.3333, 0.0684], ["N", 0.3333, 0.6667, 0.0684], ["N", 0.3333, 0.1667, 0.0684], ["N", 0.5, 0.5, 0.0684], ["N", 0.6667, 0.8333, 0.0684], ["N", 0.5, 0.0, 0.0684], ["N", 0.6667, 0.3333, 0.0684], ["N", 0.8333, 0.6667, 0.0684], ["N", 0.8333, 0.1667, 0.0684], ["Ga", 0.0, 0.5, 0.1098], ["Ga", 0.1667, 0.8333, 0.1098], ["Ga", 0.0, 0.0, 0.1098], ["Ga", 0.1667, 0.3333, 0.1098], ["Ga", 0.3333, 0.6667, 0.1098], ["Ga", 0.3333, 0.1667, 0.1098], ["Ga", 0.5, 0.5, 0.1098], ["Ga", 0.6667, 0.8333, 0.1098], ["Ga", 0.5, 0.0, 0.1098], ["Ga", 0.6667, 0.3333, 0.1098], ["Ga", 0.8333, 0.6667, 0.1098], ["Ga", 0.8333, 0.1667, 0.1098], ["N", 0.1667, 0.6667, 0.1233], ["N", 0.3333, 1.0, 0.1233], ["N", 0.1667, 0.1667, 0.1233], ["N", 0.3333, 0.5, 0.1233], ["N", 0.5, 0.8333, 0.1233], ["N", 0.5, 0.3333, 0.1233], ["N", 0.6667, 0.6667, 0.1233], ["N", 0.8333, 1.0, 0.1233], ["N", 0.6667, 0.1667, 0.1233], ["N", 0.8333, 0.5, 0.1233], ["N", 0.0, 0.8333, 0.1233], ["N", 1.0, 0.3333, 0.1233], ["Ga", 0.1667, 0.6667, 0.1647], ["Ga", 0.3333, 1.0, 0.1647], ["Ga", 0.1667, 0.1667, 0.1647], ["Ga", 0.3333, 0.5, 0.1647], ["Ga", 0.5, 0.8333, 0.1647], ["Ga", 0.5, 0.3333, 0.1647], ["Ga", 0.6667, 0.6667, 0.1647], ["Ga", 0.8333, 1.0, 0.1647], ["Ga", 0.6667, 0.1667, 0.1647], ["Ga", 0.8333, 0.5, 0.1647], ["Ga", 0.0, 0.8333, 0.1647], ["Ga", 1.0, 0.3333, 0.1647], ["N", 0.0, 0.5, 0.1782], ["N", 0.1667, 0.8333, 0.1782], ["N", 0.0, 0.0, 0.1782], ["N", 0.1667, 0.3333, 0.1782], ["N", 0.3333, 0.6667, 0.1782], ["N", 0.3333, 0.1667, 0.1782], ["N", 0.5, 0.5, 0.1782], ["N", 0.6667, 0.8333, 0.1782], ["N", 0.5, 0.0, 0.1782], ["N", 0.6667, 0.3333, 0.1782], ["N", 0.8333, 0.6667, 0.1782], ["N", 0.8333, 0.1667, 0.1782], ["Ga", 0.0, 0.5, 0.2196], ["Ga", 0.1667, 0.8333, 0.2196], ["Ga", 0.0, 0.0, 0.2196], ["Ga", 0.1667, 0.3333, 0.2196], ["Ga", 0.3333, 0.6667, 0.2196], ["Ga", 0.3333, 0.1667, 0.2196], ["Ga", 0.5, 0.5, 0.2196], ["Ga", 0.6667, 0.8333, 0.2196], ["Ga", 0.5, 0.0, 0.2196], ["Ga", 0.6667, 0.3333, 0.2196], ["Ga", 0.8333, 0.6667, 0.2196], ["Ga", 0.8333, 0.1667, 0.2196], ["N", 0.1667, 0.6667, 0.2332], ["N", 0.3333, 1.0, 0.2332], ["N", 0.1667, 0.1667, 0.2332], ["N", 0.3333, 0.5, 0.2332], ["N", 0.5, 0.8333, 0.2332], ["N", 0.5, 0.3333, 0.2332], ["N", 0.6667, 0.6667, 0.2332], ["N", 0.8333, 1.0, 0.2332], ["N", 0.6667, 0.1667, 0.2332], ["N", 0.8333, 0.5, 0.2332], ["N", 0.0, 0.8333, 0.2332], ["N", 1.0, 0.3333, 0.2332], ["H", 0.3333, 1.0, 0.2547], ["H", 0.1667, 0.1667, 0.2547], ["H", 0.3333, 0.5, 0.2547], ["H", 0.5, 0.8333, 0.2547], ["H", 0.6667, 0.6667, 0.2547], ["H", 0.6667, 0.1667, 0.2547], ["H", 0.8333, 0.5, 0.2547], ["H", 0.0, 0.8333, 0.2547], ["H", 1.0, 0.3333, 0.2547], ["O", 0.8595, 0.6934, 0.6301], ["O", 0.7917, 0.7722, 0.7725], ["O", 0.4776, 0.9843, 0.8773], ["O", 0.7766, 0.564, 0.7433], ["O", 0.1296, 0.8231, 0.9619], ["O", 0.5448, 0.8599, 0.8379], ["La", 0.3102, 0.9832, 0.6688], ["O", 0.261, 0.0866, 0.8778], ["N", 0.8561, 0.1738, 0.957], ["O", 0.0231, 0.5284, 0.8704], ["La", 0.6947, 0.2889, 0.8603], ["O", 0.5271, 0.6241, 0.9212], ["Si", 0.1889, 0.5801, 0.8647], ["O", 0.5158, 0.9305, 0.7301], ["O", 0.3655, 0.1497, 0.7233], ["Si", 0.3565, 0.2563, 0.6999], ["Si", 0.6115, 0.778, 0.6671], ["O", 0.4942, 0.0133, 0.6326], ["La", 0.1877, 0.011, 0.9216], ["Si", 0.2878, 0.4708, 0.7621], ["Si", 0.7197, 0.3959, 0.748], ["O", 0.7579, 0.9418, 0.7447], ["O", 0.2002, 0.4892, 0.8385], ["O", 0.7782, 0.1412, 0.6294], ["O", 0.0015, 0.047, 0.7665], ["O", 0.1034, 0.3205, 0.6341], ["O", 0.9784, 0.9688, 0.631], ["O", 0.2014, 0.154, 0.688], ["O", 0.9525, 0.3664, 0.8142], ["Si", 0.7253, 0.5933, 0.6527], ["O", 0.7884, 0.4864, 0.8927], ["O", 0.1357, 0.3066, 0.9641], ["O", 0.3578, 0.2144, 0.6292], ["O", 0.9227, 0.3865, 0.9192], ["O", 0.0114, 0.0305, 0.9621], ["O", 0.2711, 0.7416, 0.8542], ["Si", 0.0081, 0.6675, 0.9514], ["Si", 0.5253, 0.7463, 0.94], ["Si", 0.3595, 0.2501, 0.8838], ["O", 0.0365, 0.8563, 0.6748], ["O", 0.7145, 0.3257, 0.9588], ["O", 0.281, 0.7814, 0.6803], ["La", 0.2721, 0.4288, 0.9226], ["O", 0.528, 0.8725, 0.9219], ["Si", 0.0429, 0.4031, 0.6525], ["O", 0.7664, 0.5053, 0.6713], ["O", 0.4139, 0.4813, 0.7805], ["O", 0.3085, 0.3514, 0.8703], ["Si", 0.8873, 0.4648, 0.8034], ["Si", 0.4155, 0.8829, 0.8504], ["O", 0.5321, 0.8737, 0.7825], ["Si", 0.6727, 0.9726, 0.7208], ["Si", 0.4554, 0.579, 0.7124], ["Si", 0.943, 0.5182, 0.8998], ["O", 0.524, 0.3269, 0.8752], ["N", 0.4517, 0.6611, 0.6811], ["Si", 0.8367, 0.9358, 0.7738], ["N", 0.6379, 0.2902, 0.6303], ["La", 0.958, 0.6039, 0.7029], ["O", 0.6584, 0.8155, 0.9614], ["N", 0.6675, 0.1653, 0.9114], ["Si", 0.7596, 0.6991, 0.7413], ["Si", 0.4898, 0.0988, 0.8073], ["O", 0.2759, 0.7862, 0.7643], ["Si", 0.0043, 0.8462, 0.6417], ["Si", 0.5173, 0.0098, 0.912], ["Si", 0.4129, 0.1794, 0.7569], ["Si", 0.6279, 0.9485, 0.8102], ["Si", 0.7859, 0.2555, 0.9363], ["N", 0.7702, 0.3596, 0.7178], ["O", 0.7805, 0.968, 0.8027], ["O", 0.4106, 0.4165, 0.7065], ["O", 0.9947, 0.4895, 0.6321], ["O", 0.0331, 0.5482, 0.9646], ["O", 0.8899, 0.8021, 0.721], ["O", 0.553, 0.3304, 0.7551], ["O", 0.1454, 0.8554, 0.6286], ["O", 0.8542, 0.6467, 0.9604], ["O", 0.6107, 0.6599, 0.7265], ["La", 0.9732, 0.0147, 0.7029], ["O", 0.4709, 0.4244, 0.9642], ["O", 0.9183, 0.3165, 0.6756], ["O", 0.572, 0.4882, 0.6348], ["O", 0.4708, 0.2664, 0.676], ["O", 0.1854, 0.3061, 0.7492], ["O", 0.7972, 0.1319, 0.7148], ["O", 0.6858, 0.9061, 0.6904], ["O", 0.2802, 0.1656, 0.7749], ["O", 0.2517, 0.572, 0.8939], ["O", 0.3644, 0.2679, 0.9185], ["O", 0.1636, 0.5126, 0.6743], ["Si", 0.7822, 0.251, 0.6967], ["O", 0.5011, 0.2388, 0.8181], ["Si", 0.3049, 0.6591, 0.6669], ["Si", 0.5109, 0.3144, 0.6433], ["N", 0.1831, 0.5121, 0.7811], ["O", 0.3884, 0.0073, 0.9291], ["O", 0.7129, 0.7113, 0.6697], ["O", 0.642, 0.1035, 0.8136], ["O", 0.3781, 0.6646, 0.9594], ["Si", 0.1369, 0.6287, 0.7693], ["La", 0.6111, 0.4576, 0.9257], ["La", 0.3948, 0.3782, 0.8242], ["O", 0.7952, 0.3809, 0.7756], ["O", 0.0203, 0.6159, 0.7925], ["O", 0.7914, 0.4676, 0.8278], ["O", 0.3815, 0.9623, 0.8252], ["N", 0.1458, 0.2688, 0.8063], ["N", 0.4529, 0.0633, 0.7715], ["Si", 0.1132, 0.402, 0.8104], ["O", 0.3423, 0.5744, 0.7343], ["O", 0.0649, 0.1783, 0.917], ["Si", 0.6481, 0.1497, 0.6421], ["O", 0.0231, 0.6676, 0.9172], ["Si", 0.4356, 0.9065, 0.7617], ["Si", 0.1475, 0.1959, 0.7759], ["Si", 0.0046, 0.1655, 0.9481], ["O", 0.6445, 0.1479, 0.6764], ["O", 0.623, 0.8239, 0.6346], ["O", 0.0694, 0.595, 0.7384], ["O", 0.3222, 0.676, 0.6331]]}, "definitions": "The barrier for holes is the channel's valence edge less the insulator's, and that for electrons is the insulator's conduction edge less the channel's. By our own rule, the glass's valence edge passes over one filled level for every 20 anions, which in oxides usually puts it 0.2 to 0.7 eV under the highest, and with nitrogen can put it further. Its conduction edge passes over up to as many empty levels that are spread over fewer than ten atoms.", "run_times": ["r²SCAN and HSE06 on the channel's crystal (4 atoms): 11 s on 16 vCPUs (Intel Xeon).", "melt, quench and vibrations of the glass with PET-MAD, 6 runs (112 atoms): 2,209 to 2,926 s each on 4 vCPUs (AMD EPYC).", "r²SCAN relaxation of the glass in the DFT code, 6 runs (112 atoms): 128 to 378 s each on 16 vCPUs (AMD EPYC, Intel Xeon).", "levels of the glass in the DFT code, once with HSE06 and twice with dielectric-dependent PBE0, 6 runs (112 atoms): 214 to 426 s each on 16 vCPUs (AMD EPYC).", "melt and quench of the insulator on the channel with PET-MAD, 10 runs (289 atoms): 1,390 to 3,757 s each on 16 vCPUs (AMD EPYC).", "r²SCAN relaxation of the stack in the DFT code, 10 runs (379 atoms): 383 to 1,233 s each on 16 vCPUs (AMD EPYC, Intel Xeon)."]}